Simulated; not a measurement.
{"formula": "CH4EuNaO7P2", "space_group": "P2_1/c", "property": "band gap", "method": {"name": "HSE06, without phonons or spin–orbit coupling", "program": "dft", "known_error": "We have no test on trivalent europium, whose empty 4f level may set the gap, and in our tests on three chalcogenides of divalent europium, whose gaps start from 4f levels, HSE06 was 1 to 1.5 eV narrower than the measured gap."}, "notes": ["HSE06 with spin–orbit coupling isn't set up here for magnets.", "Spin–orbit coupling, which is left out, splits a partly filled f shell, and may change this gap markedly.", "The remaining notes are on the crystal's structure and ground state.", "r²SCAN puts Eu's filled 4f levels too high, which narrows the gap of a compound of divalent Eu or closes it, and its volume can be 5% too small. It also binds trivalent Eu too weakly, by about 0.6 eV for each Eu atom beyond its usual error, in our test against measurement.", "r²SCAN+rVV10 can choose the wrong magnetic order, or give one to a crystal that really has none."], "caution": "The crystal's structure or ground state is in some doubt; see the notes after the results.", "values": {"band_gap_eV": 3.2, "gap_type": "direct", "valence_top_at": "Γ", "conduction_bottom_at": "Γ", "least_direct_gap_eV": 3.2, "band_gap_with_spin_orbit_eV": null}, "structure": {"cell": {"a": 6.665, "b": 14.862, "c": 6.661, "beta": 90.67}, "sites": [["Na", "4e", 0.1909, 0.0311, 0.1328], ["Eu", "4e", 0.3248, 0.5971, 0.1035], ["H", "4e", 0.0019, 0.1907, 0.2552], ["H", "4e", 0.1319, 0.7109, 0.433], ["H", "4e", 0.1884, 0.2069, 0.8929], ["H", "4e", 0.32, 0.2462, 0.6813], ["C", "4e", 0.2947, 0.1876, 0.7766], ["P", "4e", 0.1772, 0.1001, 0.6308], ["P", "4e", 0.4662, 0.6599, 0.6066], ["O", "4e", 0.0046, 0.6408, 0.9726], ["O", "4e", 0.0626, 0.6626, 0.36], ["O", "4e", 0.1314, 0.0209, 0.7714], ["O", "4e", 0.3265, 0.0627, 0.4746], ["O", "4e", 0.3523, 0.5987, 0.7482], ["O", "4e", 0.3605, 0.7498, 0.0701], ["O", "4e", 0.4915, 0.1126, 0.0929]], "relaxed_in": "r²SCAN+rVV10", "starting_structure": "a measured one from the Crystallography Open Database"}, "ground_state": {"method": "r²SCAN+rVV10", "program": "dft", "energy_above_hull_meV_per_atom": 64, "band_gap_eV": 0.65, "magnetic_order": "ferromagnetic", "kind_of_order_is_decided_in_this_method": false}, "notes_on_the_results": {"notes": ["Both edges belong to the majority spin.", "The remaining notes are on the crystal's structure and ground state.", "Its Eu has a moment of about 6 μB, which marks it as trivalent, or nearly so. The real trivalent ion has no moment in its ground state, since its orbital moment, which is left out here, cancels its spin. r²SCAN+rVV10 also puts its one empty majority-spin 4f level at or just above the Fermi level, which closes any real gap or makes it far too narrow.", "The magnetic order is undecided, since the lowest states are too close to rank with confidence.", "The gap depends on the order: in r²SCAN+rVV10 and on the same k-points, another state, with opposed spins and no net moment, has a gap that is 0.05 eV wider."]}, "run_times": {"this_property": ["HSE06 single point with band energies (64 atoms, 16 k-points, bands at 8 k-points, spin-polarised): 2.5 min on 32 vCPUs (AMD EPYC)."]}}